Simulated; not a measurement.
{"film": "amorphous SiO₂ of low density", "gas": "Ar", "method": "Plane-wave PAW DFT in VASP 6.6.1, at Γ, in fixed periodic cells with one neutral molecule or atom of the gas. The learned potential PET-MAD-S 1.6, with D3, proposed the sites and paths, and chose the optimiser's steps. Any structure here was then relaxed on r²SCAN+rVV10's own forces, with a cutoff of 400 eV and VASP's standard PAW datasets for most non-metals. Those settings also gave the vibrations, and leave multiple bonds such as N₂'s about 1% too long. Energies are single points at those structures, with more accurate datasets and a cutoff of 600 eV, in r²SCAN+rVV10, rev-vdW-DF2, PBE0-D3(BJ) and r²SCAN. The last lacks long-range dispersion, and any of them may prefer another site or path than the first's. Spin is assumed to be absent. Energies have no zero-point or thermal term, unless they say so.", "cells": "The film is modelled by 5 periodic cells, with no surface, which were chosen from 12 for a low energy and a wide gap. Each was built from chosen groups, with no dangling bond, by Wooten, Winer and Weaire's bond switching on our own rough springs, at a chosen 1.8 g/cm³, so its chemistry is assumed, and a deposited film has more defects. The learned potential PET-MAD-S 1.6 then relaxed each, with or without a brief anneal, and kept whichever of 60 or more local disturbances lowered it, and r²SCAN+rVV10 relaxed it to zero stress. This case tried 5 of them, with their atoms relaxed again in VASP.", "check_against_measurements": "This case has no verdict of its own. r²SCAN+rVV10's medians, with zero-point energy, were compared with measurements by marks that were set beforehand. Plain, melt-quenched amorphous SiO₂ passes, against silica glass. For He, Ne, H₂, O₂, Ar and N₂ the barriers to diffusion are off by 0.11 eV (14%) on average, and the permeabilities, at 200 to 1,000 °C, by a factor of 5. With Kr too, the permeabilities' activation energies are off by 0.16 eV (19%). Ar's barriers are too high, and O₂'s and N₂'s too low. SiO₂ of ordinary density that was built by bond switching is too open: its permeabilities are about 30 times too high, and their activation energies just miss their mark of 25%. A looser set of four barriers to diffusion, whose real films may differ from these cells, is off by 44%, and misses its mark of 35%. He's in amorphous ZrSiO₄ is within 1%, and water's is too low by under 10% in SiO₂ and by about a quarter in porous SiCOH, but H₂'s in hydrogenated carbon is six times too high. Against membranes that probably have pores or defects, with no mark, the activation energies of He and H₂ in SiC:H are six to eight times too high, and in the most methylated SiCOH, He's is about 20% too high and CO₂'s a third of the measured one. So a deposited film may pass a gas far more easily than these cells do.", "known_errors": "These are of the barrier to permeation in r²SCAN+rVV10, with percentages of the values' mean size. A case's cells scatter by 0.42 eV (37%) on average, as a standard deviation, so a median of five is itself rough. In cells of 22 films, nearly all of light elements, eight k-points or single points in a second code (our DFT code) each moved it by under 0.01 eV (under 1%) on average. Relaxing at the final settings moved it by 0.02 eV (1%), mostly through one cell that fell by a fifth. In the learned potential, eight copies of the cell with one molecule lowered it by 0.04 eV (3%) on average, and by up to 0.12 eV, in the 20 that converged. A harder search from another seed gave the same value, to 0.03 eV, in 24 of 28 cells, a lower one in two, a higher one in one, and no path in one. ", "film_alone": {"atoms_in_a_cell": {"Si": 36, "O": 72}, "density_g_per_cm3": 1.95, "median_gap_at_Γ_eV": {"r²SCAN+rVV10": 6.31, "rev-vdW-DF2": 5.48, "PBE0-D3(BJ)": 8.24, "r²SCAN": 6.42}}, "definitions": "A cell's path is the lowest that was found on which the gas can go on without end, in any one direction, through the periodic film. A window is a narrow place between two voids, and a top is a maximum of the energy along a path. The barrier to permeation is the highest top's energy minus the free gas's, and is negative where the whole path lies below that. The barrier to diffusion is that top's energy minus the cell's lowest site's, for a gas that has come to equilibrium among the sites. The gas has to stay whole, with no new covalent bond, though it may bind to a metal's ion, and H₂O, NH₃, HF and H₂ to any cation. Nothing here includes pinholes, cracks, grain boundaries, pores wider than a cell or transport after a reaction, any of which can carry far more in a real film. The potential searched the windows, dropping any hop in which the gas reacts, and it alone shows that a path joins up. DFT converged those of its tops that could be the highest, and their rivals, and then relaxed to both sides of the highest. A ring is a loop of the film's bonds at that top. The gas is followed in straight lines from the top to the minima on both sides, and may cross the smallest ring well before or after the top, which counts only if that ring is still whole. A larger ring is also named if one was found around the gas at the top. A top's lowest vibration is taken for the one along the path, and is left out. The gas's vibrations are harmonic, with the film held. One whose force constant is negative or under 0.05 eV/Å² is listed as soft, and is raised to that wherever it's used. The film's strain energy is that of its atoms as they stand, with the gas taken away, minus the relaxed film's. Two of the film's atoms count as bonded up to 0.33 Å beyond their covalent radii's sum, but not a metal to a metal, Si or Ge, nor two cations that only share an edge. A bond is listed as broken or made only if their distance also changes by more than 0.5 Å.", "cells_with_a_value": 5, "median_barrier_to_permeation_eV": {"r²SCAN+rVV10": 0.01, "rev-vdW-DF2": 0.1, "PBE0-D3(BJ)": 0.04, "r²SCAN": 0.19}, "methods_with_dispersion_agree_on_that": {"on_the_sign": true, "spread_eV": 0.09}, "median_barrier_to_diffusion_eV": {"r²SCAN+rVV10": 0.27, "rev-vdW-DF2": 0.35, "PBE0-D3(BJ)": 0.3, "r²SCAN": 0.29}, "r²SCAN+rVV10's_medians_with_the_gas's_zero-point_energy_eV": {"permeation": 0.02, "diffusion": 0.28}, "rough_permeability": {"about": "By transition-state theory at each cell's highest top alone: (kT/h) × (q_top/q_gas) × exp(−E/kT) × L²/(3V) ÷ RT. E is the barrier to permeation with no zero-point energy, L the path's repeat and V the cell's volume. q_top is the partition function of the gas's vibrations there, less the lowest, and q_gas the free ideal gas's in a unit volume, both from the bottoms of their wells. Every method takes r²SCAN+rVV10's vibrations. For a dilute gas, the flux through a film is this times the difference in pressure, divided by the thickness. It leaves out other paths and tops, tunnelling, the film's own motion and any change in the film on heating. It's therefore uncertain by a power of ten at best, and by many where the barrier is high, the film is cold or the cells differ.", "median_log10_of_mol_per_m_s_Pa": {"25 °C": {"r²SCAN+rVV10": -14.2, "rev-vdW-DF2": -15.8, "PBE0-D3(BJ)": -14.8, "r²SCAN": -17.3}, "200 °C": {"r²SCAN+rVV10": -14.0, "rev-vdW-DF2": -15.0, "PBE0-D3(BJ)": -14.4, "r²SCAN": -16.0}, "400 °C": {"r²SCAN+rVV10": -13.9, "rev-vdW-DF2": -14.6, "PBE0-D3(BJ)": -14.2, "r²SCAN": -15.3}, "900 °C": {"r²SCAN+rVV10": -13.8, "rev-vdW-DF2": -14.1, "PBE0-D3(BJ)": -13.9, "r²SCAN": -14.5}}, "r²SCAN+rVV10's_in_each_cell": {"25 °C": [-14.2, -12.8, -15.1, -25.4, -13.6], "200 °C": [-14.0, -13.1, -14.5, -21.2, -13.6], "400 °C": [-13.9, -13.2, -14.1, -19.0, -13.6], "900 °C": [-13.8, -13.3, -13.8, -16.8, -13.6]}}, "by_cell": {"cell 1": {"search": "The potential tried 69 windows and relaxed 7 hops among 23 sites, in 4,976 force calls. The path repeats after 12.0 Å. DFT was run at 1 of its 5 tops, and at 0 of rival paths.", "highest_top": {"energy_above_the_free_gas_eV": {"r²SCAN+rVV10": 0.01, "rev-vdW-DF2": 0.1, "PBE0-D3(BJ)": 0.04, "r²SCAN": 0.19}, "r²SCAN+rVV10": {"it_is": "a converged saddle", "zero-point_energy_above_the_free_gas's_eV": 0.01, "gas's_wavenumbers_per_cm": [90, 150], "nearest_contacts_Å": "Ar···O 2.90, Ar···O 2.98, Ar···O 3.04, Ar···O 3.07, Ar···O 3.15, Ar···O 3.44", "gas's_Bader_charge": 0.0, "from_its_centre_to_the_untouched_film's_nearest_atom_Å": 2.74, "film's_largest_move_Å": "O 0.16", "film's_strain_energy_eV": 0.05, "film's_bonds_changed": "none", "film's_atoms_within_4_Å_of_that_centre": "O -2.51 1.15 -0.87; O 1.80 -1.39 -1.93; O 1.81 -0.23 2.43; O 2.20 -2.06 0.55; O -1.79 2.15 1.44; O 0.52 2.01 2.75; Si -3.05 1.70 0.54; Si 2.86 -1.24 1.77; Si 2.74 -2.24 -0.96; O 0.51 0.06 -3.66; Si -3.18 0.28 -2.05; Si -1.07 2.24 2.87; O -2.11 0.38 -3.24; Si 1.48 0.93 3.49; Si 1.91 -0.67 -3.37; O -3.75 0.37 1.15"}}, "barrier_to_diffusion_eV": {"r²SCAN+rVV10": 0.27, "rev-vdW-DF2": 0.35, "PBE0-D3(BJ)": 0.3, "r²SCAN": 0.29}, "the_step_across_that_top_in_r²SCAN+rVV10": {"gas's_move_Å": 5.2, "film's_largest_move_Å": 0.0, "smallest_ring_found_that_the_gas_passes_through": "Si₈O₈", "top_above_the_minima_on_its_two_sides,_at_the_relaxations'_settings_eV": [0.26, 0.27]}}, "cell 2": {"search": "The potential tried 71 windows and relaxed 6 hops among 22 sites, in 4,691 force calls. The path repeats after 12.5 Å. DFT was run at 1 of its 5 tops, and at 0 of rival paths.", "highest_top": {"energy_above_the_free_gas_eV": {"r²SCAN+rVV10": -0.06, "rev-vdW-DF2": 0.0, "PBE0-D3(BJ)": -0.04, "r²SCAN": 0.11}, "r²SCAN+rVV10": {"it_is": "the highest of a few structures that were relaxed across the path, as no saddle converged near the proposed one", "zero-point_energy_above_the_free_gas's_eV": 0.01, "gas's_wavenumbers_per_cm": [70, 130], "nearest_contacts_Å": "Ar···O 2.97, Ar···O 2.97, Ar···O 3.10, Ar···O 3.16, Ar···O 3.33, Ar···O 3.48", "gas's_Bader_charge": 0.0, "from_its_centre_to_the_untouched_film's_nearest_atom_Å": 2.87, "film's_largest_move_Å": "O 0.10", "film's_strain_energy_eV": 0.02, "film's_bonds_changed": "none", "film's_atoms_within_4_Å_of_that_centre": "O -1.21 2.64 0.60; O -1.11 -2.62 -0.86; O 2.67 1.38 0.75; O 1.53 -2.75 -0.18; O 1.10 3.09 -0.52; O -2.51 1.05 2.16; Si 0.15 -3.54 -0.44; Si -0.35 3.69 -0.26; O -2.61 -1.25 -2.51; Si 2.51 2.91 0.24; Si -2.57 2.50 1.43; Si 3.25 0.79 2.13"}}, "barrier_to_diffusion_eV": {"r²SCAN+rVV10": 0.17, "rev-vdW-DF2": 0.22, "PBE0-D3(BJ)": 0.19, "r²SCAN": 0.18}, "the_step_across_that_top_in_r²SCAN+rVV10": {"gas's_move_Å": 5.0, "film's_largest_move_Å": 0.0, "smallest_ring_found_that_the_gas_passes_through": "Si₁₀O₁₀", "top_above_the_minima_on_its_two_sides,_at_the_relaxations'_settings_eV": [0.14, 0.17]}}, "cell 3": {"search": "The potential tried 71 windows and relaxed 8 hops among 22 sites, in 4,751 force calls. The path repeats after 12.1 Å. DFT was run at 1 of its 6 tops, and at 0 of rival paths.", "highest_top": {"energy_above_the_free_gas_eV": {"r²SCAN+rVV10": 0.08, "rev-vdW-DF2": 0.15, "PBE0-D3(BJ)": 0.1, "r²SCAN": 0.25}, "r²SCAN+rVV10": {"it_is": "a converged saddle", "zero-point_energy_above_the_free_gas's_eV": 0.01, "gas's_wavenumbers_per_cm": [40, 170], "nearest_contacts_Å": "Ar···O 2.83, Ar···O 2.83, Ar···O 3.08, Ar···O 3.33, Ar···Si 3.36, Ar···Si 3.55", "gas's_Bader_charge": 0.0, "from_its_centre_to_the_untouched_film's_nearest_atom_Å": 2.61, "film's_largest_move_Å": "O 0.22", "film's_strain_energy_eV": 0.09, "film's_bonds_changed": "none", "film's_atoms_within_4_Å_of_that_centre": "O 0.13 2.73 -0.73; O -0.96 -2.41 1.11; O 2.18 1.42 -1.65; O 1.60 -2.89 0.40; Si 0.05 -3.35 0.27; Si 1.67 2.90 -1.18; O -1.55 3.03 1.23; Si -2.37 -2.16 1.87; O -0.37 -3.48 -1.31; O -3.42 -1.48 0.86; Si -0.88 3.74 -0.03; O -2.87 1.13 2.33"}}, "barrier_to_diffusion_eV": {"r²SCAN+rVV10": 0.3, "rev-vdW-DF2": 0.35, "PBE0-D3(BJ)": 0.32, "r²SCAN": 0.33}, "the_step_across_that_top_in_r²SCAN+rVV10": {"gas's_move_Å": 4.5, "film's_largest_move_Å": 0.0, "smallest_ring_found_that_the_gas_passes_through": "Si₉O₉", "top_above_the_minima_on_its_two_sides,_at_the_relaxations'_settings_eV": [0.31, 0.31]}}, "cell 4": {"search": "The potential tried 70 windows and relaxed 20 hops among 26 sites, in 12,010 force calls. The path repeats after 12.5 Å. DFT was run at 2 of its 5 tops, and at 0 of rival paths.", "highest_top": {"energy_above_the_free_gas_eV": {"r²SCAN+rVV10": 0.65, "rev-vdW-DF2": 0.74, "PBE0-D3(BJ)": 0.74, "r²SCAN": 0.88}, "r²SCAN+rVV10": {"it_is": "a converged saddle", "zero-point_energy_above_the_free_gas's_eV": 0.02, "gas's_wavenumbers_per_cm": [120, 220], "nearest_contacts_Å": "Ar···O 2.73, Ar···O 2.75, Ar···O 2.80, Ar···Si 2.95, Ar···O 2.99, Ar···O 3.03", "gas's_Bader_charge": 0.0, "from_its_centre_to_the_untouched_film's_nearest_atom_Å": 2.36, "film's_largest_move_Å": "O 0.41", "film's_strain_energy_eV": 0.34, "film's_bonds_changed": "none", "film's_atoms_within_4_Å_of_that_centre": "O 0.17 -2.28 -1.49; O 0.11 2.72 0.40; O -1.63 -2.15 0.73; Si 1.38 2.53 -0.61; O 0.50 1.39 2.60; O 2.51 1.68 0.20; O 1.14 1.90 -2.08; Si -1.06 -2.90 -0.60; O -1.18 -0.77 2.89; Si 0.43 2.90 1.98; Si -0.48 0.52 3.57; Si -2.02 -2.03 2.31; O 1.03 -0.88 -3.60; Si 0.68 -2.36 -3.01"}}, "barrier_to_diffusion_eV": {"r²SCAN+rVV10": 0.86, "rev-vdW-DF2": 0.93, "PBE0-D3(BJ)": 0.95, "r²SCAN": 0.94}, "the_step_across_that_top_in_r²SCAN+rVV10": {"gas's_move_Å": 5.2, "film's_largest_move_Å": 0.4, "smallest_ring_found_that_the_gas_passes_through": "Si₈O₈", "top_above_the_minima_on_its_two_sides,_at_the_relaxations'_settings_eV": [0.52, 0.87]}}, "cell 5": {"search": "The potential tried 71 windows and relaxed 6 hops among 24 sites, in 4,574 force calls. The path repeats after 12.3 Å. DFT was run at 2 of its 5 tops, and at 0 of rival paths.", "highest_top": {"energy_above_the_free_gas_eV": {"r²SCAN+rVV10": -0.02, "rev-vdW-DF2": 0.02, "PBE0-D3(BJ)": 0.02, "r²SCAN": 0.15}, "r²SCAN+rVV10": {"it_is": "a converged saddle", "zero-point_energy_above_the_free_gas's_eV": 0.01, "gas's_wavenumbers_per_cm": [70, 140], "nearest_contacts_Å": "Ar···O 2.93, Ar···O 2.99, Ar···O 3.07, Ar···O 3.12, Ar···Si 3.40, Ar···O 3.43", "gas's_Bader_charge": 0.0, "from_its_centre_to_the_untouched_film's_nearest_atom_Å": 2.78, "film's_largest_move_Å": "O 0.15", "film's_strain_energy_eV": 0.05, "film's_bonds_changed": "none", "film's_atoms_within_4_Å_of_that_centre": "O 1.24 2.65 -0.14; O -1.64 -1.58 1.93; O 1.65 -0.28 -2.57; O -0.65 -3.04 -0.19; Si -0.94 -2.96 1.40; O -1.50 3.06 -0.39; Si -0.05 3.59 0.17; O 1.43 -2.80 -1.76; O 0.50 -3.15 2.11; Si 2.60 2.63 -1.05; Si -1.47 -0.96 3.43; O 0.09 -0.94 3.74; Si 1.96 -1.84 -2.92; O 3.65 1.45 -0.67"}}, "barrier_to_diffusion_eV": {"r²SCAN+rVV10": 0.21, "rev-vdW-DF2": 0.23, "PBE0-D3(BJ)": 0.25, "r²SCAN": 0.22}, "the_step_across_that_top_in_r²SCAN+rVV10": {"gas's_move_Å": 4.8, "film's_largest_move_Å": 0.1, "smallest_ring_found_that_the_gas_passes_through": "Si₉O₉", "top_above_the_minima_on_its_two_sides,_at_the_relaxations'_settings_eV": [0.18, 0.17]}}}, "run_times": ["r²SCAN+rVV10 relaxation and vibrations of the free gas, in VASP (1 atoms): 98 s on 16 vCPUs (Intel Xeon).", "single points in r²SCAN+rVV10, then rev-vdW-DF2, then r²SCAN, then PBE0-D3(BJ), in VASP, 16 runs (1 to 109 atoms): 177 to 2,190 s each on 16 vCPUs (AMD EPYC, Intel Xeon).", "r²SCAN+rVV10 relaxation of the film alone, in VASP, 6 runs (108 atoms): 182 to 556 s each on 16 vCPUs (AMD EPYC, Intel Xeon).", "the search for sites and paths with the learned potential PET-MAD-S 1.6, 5 runs (109 atoms): 594 to 1,505 s each on 16 vCPUs (AMD EPYC, Intel Xeon).", "r²SCAN+rVV10 relaxation of the gas at a site, in VASP, 20 runs (109 atoms): 177 to 1,102 s each on 16 vCPUs (AMD EPYC, Intel Xeon).", "r²SCAN+rVV10 search for the saddle at a top, in VASP, 7 runs (109 atoms): 423 to 972 s each on 16 vCPUs (AMD EPYC, Intel Xeon).", "r²SCAN+rVV10 relaxations from both sides of the highest top, in VASP, 5 runs (109 atoms): 768 to 2,051 s each on 16 vCPUs (AMD EPYC, Intel Xeon).", "single points in r²SCAN+rVV10, in VASP, 10 runs (108 atoms): 231 to 449 s each on 16 vCPUs (AMD EPYC, Intel Xeon).", "r²SCAN+rVV10 vibrations of the gas in the held film, in VASP, 10 runs (109 atoms): 327 to 717 s each on 16 vCPUs (AMD EPYC, Intel Xeon)."]}